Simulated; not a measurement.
{"formula": "CrPSeS3", "space_group": "C2/m", "property": "relaxed structure and formation energy", "method": {"name": "r²SCAN+rVV10", "program": "dft", "known_error": "On layered crystals in our tests, it missed measured formation enthalpies by 0.08 eV per atom and volumes by 1.9% on average. Its competing phases and elements may have used any of our builds. Put on one zero, their energies agreed within 0.13 meV per atom in nine of ten, but about one magnetic run in fifty ended in another state."}, "notes": ["The hull is built from a list of measured and predicted phases of these elements, in the same method. Most of those were relaxed by a learned potential and then loosely by DFT, which in a few left the potential's cell as it was.", "In our tests the cohesive energies of 22 transition metals missed by 0.4 eV per atom on average, and a compound carries its elements' errors in proportion.", "A label such as S1 counts that element's sites, in the structure's order.", "Our list of phases has no other structure of this formula, so none was compared.", "Its gap is called direct or indirect in the zone of the magnetic cell, which is twice as large as the crystal's primitive cell and folds its bands.", "Without a U, the gap in r²SCAN+rVV10 of a compound with moments on an open d shell can be several times too narrow.", "r²SCAN+rVV10 can choose the wrong magnetic order, or give one to a crystal that really has none."], "structure": {"cell": {"a": 11.202, "b": 7.388, "c": 6.185, "beta": 90.9}, "sites": [["Cr", "4g", 0, 0.24, 0], ["P", "4i", 0.1979, 0, 0.837], ["Se", "4i", 0.3978, 0, 0.7947], ["S", "4i", 0.1262, 0, 0.1467], ["S", "8j", 0.1347, 0.2312, 0.7042]], "relaxed_in": "r²SCAN+rVV10", "before_relaxation": {"source": "a calculated one from the Open Quantum Materials Database", "space_group": "C2/m", "cell": {"a": 11.225, "b": 7.451, "c": 6.447, "beta": 91.17}, "sites": [["Cr", "4g", 0, 0.2397, 0], ["P", "4i", 0.1975, 0, 0.8411], ["Se", "4i", 0.3994, 0, 0.8013], ["S", "4i", 0.1258, 0, 0.1391], ["S", "8j", 0.1324, 0.2306, 0.7145]]}}, "values": {"formation_energy_eV_per_atom": -0.577, "energy_above_hull_meV_per_atom": 0, "cohesive_energy_eV_per_atom": 3.78, "band_gap_eV": 1.5, "gap_is_direct": false, "least_direct_gap_eV": 1.54, "density_g_per_cm3": 3.35, "volume_Å3_per_atom": 21.32, "magnetic_order": "antiferromagnetic", "kind_of_order_is_decided_in_this_method": true, "net_moment_μB_per_formula_unit": 0.0, "dimensions_of_bonding": 2, "is_polar": false, "nearest_neighbours_Å": {"P–S": 2.02, "P–Se": 2.26, "Cr–S": 2.39}, "neighbours": {"Cr": "4 S (2 at 2.39 and 2 at 2.43 Å) and 2 Se at 2.56 Å [CrS₄Se₂ octahedron, angles 83 to 97°]", "P": "3 S (2 at 2.02 and 1 at 2.09 Å) and 1 Se at 2.26 Å", "Se": "1 P at 2.26 Å and 2 Cr at 2.56 Å", "S1": "1 P at 2.09 Å and 2 Cr at 2.43 Å", "S2": "1 P at 2.02 Å and 1 Cr at 2.39 Å (P–S–Cr 86°)"}, "shortest_distances_of_other_pairs_Å": {"Cr–Cr": 3.55}, "lowest_mixture_of_other_formulas": [{"formula": "CrPS4", "space_group": "C2/m", "share_of_atoms": 0.5, "formation_energy_eV_per_atom": -0.625}, {"formula": "CrPSe2S2", "space_group": "C2/m", "share_of_atoms": 0.5, "formation_energy_eV_per_atom": -0.53, "structure_is_from": "OQMD"}], "energy_above_that_mixture_meV_per_atom": 0}, "notes_on_the_results": {"notes": ["DFT reaches this structure both by itself and after a learned potential has taken the relaxation's first steps. No distortion of lower symmetry was looked for, except any that an order of spins or orbitals brings, so the crystal may be unstable against one.", "Through its 2 Se and 4 S, Cr shares edges with 2 Cr and 2 P, and corners with 2 P. Through its 1 Se and 3 S, P shares edges with 2 Cr, and corners with 2 Cr.", "The strongest bonds, judged by their lengths, form layers, and the shortest contact between those is S–S at 3.65 Å.", "The formation energy is relative to antiferromagnetic bcc Cr, black P (measured enthalpies usually start from red P or else from white P, which lies higher), trigonal Se and orthorhombic S₈."]}, "run_times": {"relaxation_and_ground_state": ["The learned potential PET-OMat, first guess at the structure, which DFT may not use (12 atoms): 11 s on 4 vCPUs (AMD EPYC).", "r²SCAN+rVV10 single point, 8 runs (12 atoms): from 7 s to 18 s (both of those: 30 k-points, spin-polarised, light settings) on 4 vCPUs (AMD EPYC), summing to 1.7 min.", "r²SCAN+rVV10 single point, 10 runs (24 atoms, spin-polarised, light settings): from 6 s (18 k-points) to 9 s (16 k-points) on 16 vCPUs (AMD EPYC), summing to 77 s.", "r²SCAN+rVV10 relaxation, 5 runs (spin-polarised): from 7 s (12 atoms, 32 k-points, 2 steps) to 30 s (24 atoms, 72 k-points, 5 steps) on 16 vCPUs (AMD EPYC), summing to 89 s.", "r²SCAN+rVV10 single point with band energies, 2 runs (24 atoms, 72 k-points, spin-polarised): 29 s (bands at 33 k-points) and 49 s (bands at 75 k-points) on 16 vCPUs (AMD EPYC).", "Together these used 73 vCPU-minutes."]}}